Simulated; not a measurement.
{"formula": "C14H12Cl2N2O2Os", "space_group": "C2/c", "property": "spin–orbit splittings at the band edges", "method": {"name": "r²SCAN with spin–orbit coupling", "program": "dft", "known_error": "In our tests on 11 semiconductors with no atom heavier than tellurium, r²SCAN's split-off energies were typically 5% under the measured ones (in Carrier and Wei, arXiv:cond-mat/0403409), while its gaps are usually too narrow, and its spin splittings have had only one test against measurement (Sakano et al., arXiv:1205.3005)."}, "notes": ["The bands, and so the gap, were made self-consistent with spin–orbit coupling, with no atom moved.", "The crystal has an inversion, which with time reversal keeps every level twofold, so no band's spins are split.", "Coordinates of k are in the reciprocal axes of the conventional cell.", "The remaining notes are on the crystal's structure and ground state.", "In a crystal of molecules, the gap in r²SCAN+rVV10 was typically 35 to 45% narrower than by G₀W₀ in our tests.", "With spin–orbit coupling a gap in r²SCAN+rVV10 is usually too narrow, so it needn't be nearer the real one than the gap without."], "values": {"r²SCAN_gap_without_the_coupling_eV": 2.34, "r²SCAN_gap_with_the_coupling_eV": 2.24, "valence_top_at": "Γ", "conduction_bottom_at": "near k = (0.5, 0, 0)", "valence_spin_splitting_meV": 0, "valence_spin_splitting_coefficient_α_eV_Å": 0, "conduction_spin_splitting_meV": 0, "conduction_spin_splitting_coefficient_α_eV_Å": 0}, "structure": {"cell": {"a": 6.334, "b": 17.834, "c": 13.154, "beta": 100.94}, "sites": [["N", "8f", 0.2044, 0.0155, 0.2967], ["H", "8f", 0.0177, 0.4267, 0.6403], ["H", "8f", 0.0307, 0.2674, 0.102], ["H", "8f", 0.0463, 0.314, 0.987], ["H", "8f", 0.1225, 0.1696, 0.8161], ["H", "8f", 0.1812, 0.4625, 0.435], ["H", "8f", 0.1898, 0.3235, 0.4606], ["Os", "4e", 0, 0.1095, 0.25], ["C", "8f", 0.0177, 0.4559, 0.3928], ["C", "8f", 0.0151, 0.319, 0.4409], ["C", "8f", 0.0846, 0.3864, 0.1157], ["C", "8f", 0.0933, 0.4813, 0.65], ["C", "8f", 0.1084, 0.0525, 0.7812], ["C", "8f", 0.206, 0.1834, 0.2889], ["C", "8f", 0.2085, 0.1169, 0.8251], ["O", "8f", 0.1638, 0.2713, 0.6875], ["Cl", "8f", 0.081, 0.0994, 0.0785]], "relaxed_in": "r²SCAN+rVV10", "starting_structure": "a measured one from the Crystallography Open Database"}, "ground_state": {"method": "r²SCAN+rVV10", "program": "dft", "energy_above_hull_meV_per_atom": 202, "magnetic_order": "none"}, "notes_on_the_results": {"notes": ["Without the coupling, the valence edge at the zone-boundary point k = (0.5, 0.5, 0) has three levels within 94 meV. With it, the second pair of levels there lies 48 meV lower than the first, and the third 262 meV lower. The closest fit to one threefold level has a split-off energy of 227 meV. That doesn't count as a value, since without the coupling another level lies only 146 meV beyond them, and may be among those pairs.", "Without the coupling, the conduction edge isn't a threefold level that lies clear of the other bands, so it gets no split-off energy."]}, "run_times": {"this_property": ["r²SCAN single point, 2 runs (66 atoms): 11 s (16 k-points) and 13 s (75 k-points) on 16 vCPUs.", "r²SCAN single point with band energies, 2 runs (66 atoms, 16 k-points): 28 s (bands at 37 k-points) and 30 s (bands at 53 k-points) on 16 vCPUs (Intel Xeon).", "r²SCAN+SOC single point with band energies (66 atoms, 16 k-points, with a search for the band edges over many further k-points): 61 s on 16 vCPUs (Intel Xeon).", "Together these used 38 vCPU-minutes."]}}